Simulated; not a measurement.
{"material": "amorphous SiO₂/largely crystalline HfO₂ with an oxide layer of Gd, at 3.6×10¹⁴ cations/cm²", "family": "thinner and thicker dipole layers between amorphous silica and largely crystalline hafnia", "design": {"dopant": "Gd", "codopant": null, "share": 50, "cations": 4}, "added_cations_1e14_per_cm2": {"Gd": 3.63}, "method": "Learned potentials made this structure. NEP89 quenched the two films, and PET-MAD relaxed them, and then, with every mass set to 25 u, melted the middle of the stack at 5000 K, held it at 3200 K for 4.5 ps, cooled it to 1400 K in 9 ps and then to 100 K, and relaxed it. r²SCAN in VASP at 420 eV (PAW, Γ point, dipole correction) then relaxed it for up to 12 steps, towards 0.12 eV/Å. Atoms tagged 0 stayed where the potentials put them, and those tagged 2 moved as one body. A threshold shift is the vacuum step of a blank, which is the same stack with a layer of HfO₂, less this stack's. The learned potential is poor for open 4f shells, so it melted Y in place of Gd, and only the DFT relaxation tells the two apart. There Gd is trivalent, with its 4f electrons held in the core, so their levels are left out of the gap. Our DFT code has no PAW file of Eu, Gd or Yb with 4f in the core, so VASP calculated these cells. The undoped ones are our DFT code's. The blank's layer has as many cations as this one. What HSE06 adds to the blank is taken from a blank with eight. No cell was tested for whether bonds still join the silica to the hafnia.", "check_against_measurements": "At this dose the method failed its check. With La, Al and Y, mean shifts from the blank were 0.165 V off, where predicting no shift gives 0.166, though the three came out in the measured order. From the stack with no layer, which wasn't the check's zero, they were 0.05 V off. The measured values were interpolated or scaled from other doses, and the other elements and quantities are unchecked at this one. Measured with Gd alone, in other stacks: about −0.35 V from a cap of unknown dose, though +0.11 V without the gate's silicon overlayer (Caraveo-Frescas et al., Applied Physics Letters, 2012).", "limits": "There is no silicon channel, gate metal or fixed charge, and the layer was put at the interface by hand. The potentials have no explicit long-range electrostatics. PET-MAD's energies favour large dipoles more than r²SCAN's do, so it probably exaggerates differences between layers. The slab's free faces can set its gap. The melt's height is fixed by an assumed volume for each oxide, which the added thickness mostly repeats.", "note": "This is one small glass. Its step scatters from glass to glass by 0.6 to 1.2 V, depending on the layer, so only the mean of many is a prediction. A state's shares are of its weight inside VASP's PAW spheres, and another division would give other shares.", "zero_of_the_shifts": "The blank only adds HfO₂ to HfO₂, which should shift nothing, yet its vacuum step lies 0.21 ± 0.05 V from that of the stack with no layer, for an unknown cause. So the zero of these shifts is unsure by about that much, and those from the blank were mostly more negative than the measured ones.", "threshold_shift_of_all_cells_V": {"mean": -0.266, "standard_error": 0.08, "cells": 127, "mean_from_the_stack_with_no_layer": -0.051}, "r2SCAN": {"vacuum_step_hafnia_less_silica_eV": -1.729, "slab_gap_eV": 4.029, "highest_filled_state_shares": {"O": 0.96, "Si": 0.0, "Hf": 0.03, "Gd": 0.02}, "lowest_empty_state_shares": {"O": 0.15, "Si": 0.0, "Hf": 0.85, "Gd": 0.0}, "threshold_shift_V": 1.051, "largest_force_left_eV_per_angstrom": 0.109, "dopants": {"Gd": {"effective_coordination_number": 5.14, "oxygen_bond_angstrom": 2.272, "share_of_its_oxygens_on_Si": 0.33, "share_of_its_oxygens_on_Hf": 0.78}}, "Si_O_Si_bridges": 43, "oxygens_on_one_Si": 10, "O_O_bonds": 0}, "structure_from_the_learned_potentials": {"cell_angstrom": [10.5, 10.5, 28.0], "elements": "O Si O Si O O O O O O Si O Si O O O O Si O Si O O O Si O O Si O O O O Si Si Si O O Si O Si O O O O O O O Si Si Si O Si O Si Si O Si O O O O Si O Si Si O O O O O O Si O O Hf O O O O O O O Hf O O Hf O O Hf Hf Hf Hf O O O O O Hf O O O O O Hf O Hf Hf Hf O Hf O Hf Hf O O O Hf O Hf Hf O O O O Hf O O O O O O Hf O O Hf O O Hf O O Hf Hf O O O O Gd O Gd Gd O O O O Gd", "tags": "1000110001011011010110111001100111110001110011100010011110000100000001001121121222111222111222112121122121211221121121122122122221122211211222111111111111", "positions_angstrom": [[1.689, 3.42, 10.189], [8.499, 0.38, 6.495], [6.005, 5.307, 8.087], [9.253, 5.872, 7.03], [5.707, 1.904, 12.669], [6.341, 3.587, 10.425], [2.183, 1.842, 8.276], [8.112, 10.235, 7.938], [0.698, 2.908, 6.355], [6.074, 8.935, 9.288], [9.8, 2.844, 7.203], [7.43, 6.978, 10.421], [1.049, 2.084, 9.433], [5.594, 0.103, 7.469], [3.85, 6.741, 14.743], [8.945, 0.525, 11.86], [1.512, 9.627, 7.944], [6.235, 8.087, 10.67], [10.091, 1.973, 8.539], [8.913, 7.47, 9.846], [4.113, 4.077, 9.198], [7.318, 10.379, 5.483], [7.043, 0.671, 10.014], [3.125, 4.187, 10.439], [6.851, 9.186, 11.772], [7.854, 5.862, 6.198], [1.434, 7.113, 6.181], [0.412, 9.329, 11.923], [2.836, 8.35, 9.885], [1.994, 0.681, 5.915], [9.397, 4.352, 7.569], [0.512, 7.741, 12.046], [0.102, 0.4, 11.953], [2.873, 5.601, 15.271], [0.5, 1.043, 13.354], [4.841, 7.455, 11.273], [5.011, 2.874, 6.28], [5.503, 6.865, 5.98], [4.252, 7.87, 5.988], [8.817, 9.095, 10.064], [2.128, 7.482, 12.191], [0.808, 1.038, 10.631], [9.069, 6.907, 8.294], [4.816, 9.271, 5.272], [10.216, 7.058, 10.756], [2.83, 5.765, 10.555], [5.613, 3.322, 11.943], [2.5, 8.381, 8.336], [2.096, 2.129, 6.671], [8.59, 2.023, 6.473], [3.214, 7.245, 11.014], [5.71, 4.23, 5.699], [5.738, 3.947, 8.964], [7.274, 3.895, 14.286], [6.45, 4.378, 12.961], [7.94, 10.159, 10.966], [8.014, 2.462, 14.179], [1.685, 7.072, 7.8], [0.053, 6.23, 6.062], [9.991, 10.393, 6.189], [1.025, 9.971, 6.414], [4.025, 3.726, 11.733], [6.66, 10.376, 8.65], [6.28, 5.552, 6.486], [3.852, 8.416, 7.455], [5.303, 1.534, 5.398], [3.381, 3.003, 6.246], [5.571, 2.79, 7.825], [1.128, 8.597, 5.586], [3.65, 4.184, 15.238], [5.718, 0.02, 5.846], [2.946, 6.941, 5.495], [1.149, 5.363, 19.048], [8.415, 9.075, 16.636], [6.392, 9.305, 20.908], [8.347, 7.966, 18.461], [1.145, 0.11, 19.051], [6.389, 4.058, 20.91], [3.1, 3.178, 17.652], [8.142, 3.732, 22.72], [8.141, 8.984, 22.721], [4.639, 5.173, 21.203], [5.005, 9.545, 15.121], [4.603, 0.446, 19.015], [9.888, 1.431, 18.499], [9.89, 9.306, 20.905], [1.148, 1.29, 22.668], [8.14, 10.421, 21.195], [9.843, 6.437, 15.108], [2.759, 1.501, 18.645], [1.192, 4.109, 17.44], [9.893, 1.332, 20.714], [4.642, 1.29, 22.667], [2.888, 4.06, 20.91], [5.889, 3.291, 18.172], [9.935, 5.425, 17.081], [4.642, 10.42, 21.196], [8.161, 0.168, 18.984], [1.138, 3.73, 22.728], [1.007, 2.655, 18.876], [2.957, 8.319, 17.025], [6.391, 6.583, 20.718], [2.89, 7.836, 22.3], [8.297, 2.601, 18.436], [2.89, 2.583, 22.295], [4.709, 4.353, 17.004], [9.891, 2.586, 22.296], [2.742, 0.315, 17.031], [1.262, 9.328, 17.402], [1.136, 8.983, 22.722], [1.14, 5.171, 21.203], [9.937, 6.753, 18.623], [6.143, 5.945, 16.894], [2.893, 1.336, 20.708], [5.888, 0.83, 16.844], [3.05, 6.941, 18.631], [4.636, 3.73, 22.724], [6.413, 7.038, 18.6], [4.599, 9.686, 17.142], [9.894, 4.055, 20.909], [8.133, 1.293, 22.665], [8.133, 7.611, 15.293], [1.147, 6.543, 22.672], [1.139, 10.422, 21.195], [8.087, 5.525, 19.046], [2.895, 6.586, 20.716], [2.889, 9.311, 20.913], [9.89, 6.582, 20.718], [8.142, 6.542, 22.673], [10.298, 2.774, 16.666], [6.542, 1.481, 18.606], [6.389, 1.333, 20.709], [4.642, 8.98, 22.721], [6.391, 7.834, 22.3], [10.324, 7.983, 16.578], [8.05, 10.449, 15.22], [9.891, 7.838, 22.297], [4.614, 5.55, 18.992], [6.396, 8.564, 17.053], [6.388, 2.585, 22.293], [8.142, 5.172, 21.2], [4.641, 6.54, 22.677], [2.866, 5.666, 17.017], [10.08, 0.051, 16.923], [10.303, 7.194, 13.382], [5.829, 7.538, 15.046], [1.15, 7.933, 18.855], [6.196, 0.965, 14.598], [7.944, 4.298, 17.193], [1.254, 5.485, 15.119], [4.688, 8.161, 18.812], [8.409, 4.958, 14.826], [6.298, 3.626, 15.594], [9.722, 1.409, 14.98]]}, "structure_after_r2SCAN": {"cell_angstrom": [10.5, 10.5, 28.0], "elements": "O Si O Si O O O O O O Si O Si O O O O Si O Si O O O Si O O Si O O O O Si Si Si O O Si O Si O O O O O O O Si Si Si O Si O Si Si O Si O O O O Si O Si Si O O O O O O Si O O Hf O O O O O O O Hf O O Hf O O Hf Hf Hf Hf O O O O O Hf O O O O O Hf O Hf Hf Hf O Hf O Hf Hf O O O Hf O Hf Hf O O O O Hf O O O O O O Hf O O Hf O O Hf O O Hf Hf O O O O Gd O Gd Gd O O O O Gd", "tags": "1000110001011011010110111001100111110001110011100010011110000100000001001121121222111222111222112121122121211221121121122122122221122211211222111111111111", "positions_angstrom": [[1.632, 3.487, 10.121], [8.499, 0.38, 6.495], [6.005, 5.307, 8.087], [9.253, 5.872, 7.03], [5.61, 1.938, 12.507], [6.335, 3.627, 10.413], [2.183, 1.842, 8.276], [8.112, 10.235, 7.938], [0.698, 2.908, 6.355], [6.084, 8.942, 9.296], [9.8, 2.844, 7.203], [7.459, 6.999, 10.438], [1.045, 2.108, 9.409], [5.594, 0.103, 7.469], [3.687, 6.776, 14.493], [9.0, 0.534, 11.847], [1.512, 9.627, 7.944], [6.26, 8.106, 10.678], [10.091, 1.973, 8.539], [8.936, 7.482, 9.832], [4.101, 4.077, 9.159], [7.318, 10.379, 5.483], [7.061, 0.681, 10.009], [3.076, 4.236, 10.363], [6.879, 9.215, 11.776], [7.854, 5.862, 6.198], [1.434, 7.113, 6.181], [0.481, 9.355, 11.889], [2.866, 8.39, 9.88], [1.994, 0.681, 5.915], [9.397, 4.352, 7.569], [0.547, 7.765, 11.99], [0.168, 0.422, 11.911], [2.75, 5.628, 15.072], [0.575, 1.115, 13.282], [4.864, 7.481, 11.288], [5.011, 2.874, 6.28], [5.503, 6.865, 5.98], [4.252, 7.87, 5.988], [8.837, 9.106, 10.059], [2.148, 7.476, 12.17], [0.86, 1.049, 10.593], [9.069, 6.907, 8.294], [4.816, 9.271, 5.272], [10.268, 7.081, 10.697], [2.841, 5.826, 10.453], [5.517, 3.386, 11.869], [2.5, 8.381, 8.336], [2.096, 2.129, 6.671], [8.59, 2.023, 6.473], [3.237, 7.272, 10.993], [5.71, 4.23, 5.699], [5.738, 3.947, 8.964], [7.169, 3.954, 14.15], [6.302, 4.469, 12.875], [7.974, 10.181, 10.956], [7.878, 2.517, 13.988], [1.685, 7.072, 7.8], [0.053, 6.23, 6.062], [9.991, 10.393, 6.189], [1.025, 9.971, 6.414], [3.939, 3.788, 11.676], [6.66, 10.376, 8.65], [6.28, 5.552, 6.486], [3.852, 8.416, 7.455], [5.303, 1.534, 5.398], [3.381, 3.003, 6.246], [5.571, 2.79, 7.825], [1.128, 8.597, 5.586], [3.574, 4.238, 15.051], [5.718, 0.02, 5.846], [2.946, 6.941, 5.495], [1.047, 5.496, 18.827], [8.304, 9.13, 16.424], [6.265, 9.461, 20.681], [8.235, 8.074, 18.253], [1.022, 0.24, 18.838], [6.263, 4.214, 20.682], [2.962, 3.283, 17.446], [8.016, 3.888, 22.493], [8.015, 9.139, 22.494], [4.513, 5.328, 20.976], [4.844, 9.566, 14.952], [4.47, 0.544, 18.814], [9.757, 1.544, 18.292], [9.764, 9.462, 20.677], [1.022, 1.446, 22.44], [8.014, 10.577, 20.967], [9.73, 6.478, 14.974], [2.633, 1.613, 18.424], [1.067, 4.219, 17.237], [9.767, 1.487, 20.486], [4.516, 1.446, 22.44], [2.762, 4.215, 20.683], [5.74, 3.358, 17.994], [9.827, 5.528, 16.913], [4.516, 10.576, 20.968], [8.031, 0.276, 18.793], [1.012, 3.886, 22.5], [0.882, 2.764, 18.648], [2.817, 8.404, 16.831], [6.264, 6.738, 20.491], [2.764, 7.992, 22.072], [8.151, 2.68, 18.289], [2.764, 2.739, 22.068], [4.596, 4.435, 16.824], [9.765, 2.741, 22.068], [2.624, 0.399, 16.84], [1.137, 9.435, 17.211], [1.01, 9.139, 22.494], [1.014, 5.326, 20.975], [9.829, 6.886, 18.42], [5.989, 6.049, 16.698], [2.767, 1.492, 20.48], [5.749, 0.888, 16.649], [2.921, 7.038, 18.41], [4.51, 3.886, 22.496], [6.298, 7.156, 18.379], [4.47, 9.749, 16.955], [9.768, 4.211, 20.681], [8.007, 1.449, 22.438], [8.037, 7.633, 15.131], [1.02, 6.698, 22.444], [1.013, 10.578, 20.967], [7.96, 5.667, 18.847], [2.769, 6.742, 20.488], [2.763, 9.466, 20.686], [9.764, 6.738, 20.49], [8.016, 6.698, 22.446], [10.119, 2.878, 16.503], [6.403, 1.56, 18.402], [6.263, 1.488, 20.482], [4.516, 9.135, 22.494], [6.265, 7.99, 22.072], [10.218, 8.063, 16.4], [7.95, 10.468, 15.001], [9.765, 7.994, 22.07], [4.482, 5.662, 18.792], [6.289, 8.656, 16.848], [6.262, 2.74, 22.066], [8.016, 5.328, 20.973], [4.515, 6.695, 22.45], [2.764, 5.754, 16.809], [9.935, 0.128, 16.75], [10.288, 7.241, 13.3], [5.695, 7.561, 14.813], [1.029, 8.061, 18.661], [6.055, 0.938, 14.397], [7.837, 4.372, 17.024], [1.125, 5.434, 15.0], [4.564, 8.257, 18.58], [8.333, 5.005, 14.647], [6.202, 3.72, 15.458], [9.618, 1.483, 14.777]]}, "run_times": ["melt and quench of 2 cells with the learned potential PET-MAD, 64 runs (154 atoms): 1,945 to 4,539 s each on 4 vCPUs (AMD EPYC, Intel Xeon).", "r²SCAN relaxation in VASP, 128 runs (154 atoms): 628 to 22,147 s each on 16 vCPUs (AMD EPYC, Intel Xeon).", "HSE06 single point in VASP, 4 runs (154 atoms): 990 to 1,889 s each on 16 vCPUs (AMD EPYC)."]}